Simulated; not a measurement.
{"fragment": "CH2CCH2", "formula": "C3H4", "face": "NiAl(100)", "about": "Part of a network of reactions for the thermal atomic layer deposition of NiAl on itself. The slab was cut from the crystal at rev-vdW-DF2's lattice (a = 2.881 Å), and is 8.6 Å thick, with its lowest 57% of atoms held and Al outermost. In rev-vdW-DF2 its surface energy is 26% above that of the lowest face that was tried, (110), at chemical potentials midway between those of the film's equilibria with its two neighbouring solids. In rev-vdW-DF2's tests of this slab with Cl, CO and an adatom, a finer k-mesh than the energies' moved an energy of adsorption by up to 0.02 eV (1.4%), a wider cell (where the site was the same) by 0.007 eV (0.4%), and more held layers by 0.03 eV (1.9%), where the percentages are of those energies' mean size.", "method": "Plane-wave PAW DFT. rev-vdW-DF2 made the structures and vibrations, from starts that learned potentials proposed, and r²SCAN+rVV10, optB88-vdW and RPBE are single points on those structures. optB88-vdW is close kin to rev-vdW-DF2, so their agreement shows little, and RPBE has no dispersion, so it binds large fragments too weakly. A star marks what is adsorbed. Each fragment is alone in its cell on a clean face, where a film that grows is crowded and rough. Energies are electronic, with no zero-point energy unless they say so. The slab is Al48Ni36, with its lowest 48 atoms held, in a cell of 1.00 nm² by 25 Å, with a dipole correction. Its k-mesh is 2×2 shifted for structures and 3×3 shifted for energies, which are extrapolated from a Gaussian smearing of 0.2 eV. Each energy had a search for lower electronic states. rev-vdW-DF2's also tested for a magnet, and the other methods have spin only where it found one. Free molecules and solids were relaxed in rev-vdW-DF2 too, in cells and meshes of their own, and each method has one cutoff for them and the slab. Atoms count as bonded within 1.22 times the sum of their covalent radii plus 0.1 Å, and hollows of different stacking aren't told apart. Wavenumbers are with the slab held still, so by the reduced mass the stretch of a bond to one of its atoms is too low, by up to about half where that atom is much the lighter.", "search": "The learned potential PET-MAD relaxed 112 starts, which were made by docking it at random sites. It then tried 64 changes to the lowest. Another learned potential relaxed 144 more starts. DFT relaxed 2 of the proposed structures.", "known_errors": ["Against 9 binding energies of H, O and small molecules on Ru, Rh and Ir, derived from measurements, the mean absolute error was 0.33 eV (29% of the mean size) in rev-vdW-DF2, 0.49 (43%) in r²SCAN+rVV10, 0.33 (29%) in optB88-vdW and 0.29 (25%) in RPBE. In rev-vdW-DF2, all of them were too strong. RPBE's error is mostly that of NH₃ and two alkanes, which it binds too weakly or not at all. In rev-vdW-DF2, 7 differences between them of over 0.2 eV (0.61 on average) were 25% off, and 100% had the right sign. So rev-vdW-DF2 missed our pass mark (0.2 eV and 25%, with differences under 50% off and 85% right in sign). Trends between faces are barely tested. No measured case had a halogen, a precursor or a large ligand, or was on Mo or a compound.", "A random 75 early fragments were searched again, about three times as hard and from another seed. In rev-vdW-DF2 that found a state over 0.1 eV lower (3% of a mean formation energy) in 6 of them, by at most 0.8 eV. The larger ones among them had had about 50 to 65 starts on PET-MAD, where later ones have 112."], "first_starts_that_became_something_else_on_PET-MAD": {"cyclo[CCH2CH2]*": 2}, "adsorption_energy_eV": {"reaction": "CH2CCH2(g) → CH2CCH2*", "rev-vdW-DF2": -2.82, "r²SCAN+rVV10": -3.07, "optB88-vdW": -2.85, "RPBE": -2.03, "range": "1.04 eV, 39% of their mean size (0.25 eV without RPBE)", "signs": "agree"}, "formation_energy_eV": {"reaction": "3 CH4(g) → CH2CCH2* + 4 H2(g)", "rev-vdW-DF2": 1.88, "r²SCAN+rVV10": 2.13, "optB88-vdW": 1.8, "RPBE": 2.81, "range": "1.01 eV, 47% of their mean size (0.33 eV without RPBE)", "signs": "agree"}, "desorption": {"about": "Whole, by detailed balance with an ideal gas, assuming that every collision sticks with no barrier, on 15 sites a nm². It may react sooner. The adsorbate's atoms vibrate harmonically on a rigid slab, with imaginary modes and those under 50 cm⁻¹ raised to that, which understates the entropy of what is loosely bound.", "°C": [200, 300, 400], "rev-vdW-DF2_zero_point_change_on_adsorbing_eV": 0.05, "free_energy_of_adsorption_at_10_Pa_eV": {"rev-vdW-DF2": [-1.49, -1.22, -0.95], "r²SCAN+rVV10": [-1.74, -1.47, -1.2], "optB88-vdW": [-1.52, -1.25, -0.98], "RPBE": [-0.7, -0.43, -0.17]}, "log10_rate_constant_per_s": {"rev-vdW-DF2": [-11.8, -6.7, -3.1], "r²SCAN+rVV10": [-14.4, -8.9, -5.0], "optB88-vdW": [-12.1, -6.9, -3.3], "RPBE": [-3.4, 0.2, 2.8], "range": [11.0, 9.1, 7.8], "range_without_RPBE": [2.6, 2.2, 1.9]}}, "in_rev-vdW-DF2": {"bonded": "C to 1 Al (×3)", "bonds_to_the_slab_Å": {"C1–Al(s)": [2.13], "C4–Al(s)": [2.03], "C5–Al(s)": [2.13]}, "own_bonds_Å": {"C1–H2": 1.1, "C1–H3": 1.1, "C1–C4": 1.43, "C4–C5": 1.43, "C5–H6": 1.1, "C5–H7": 1.1}, "bader_charge_e": -1.58, "bader_charges_e": {"C1": -0.52, "H2": 0.01, "H3": 0.02, "C4": -0.6, "C5": -0.53, "H6": 0.01, "H7": 0.03}, "work_function_eV": {"clean": 4.22, "with_it": 4.05}, "largest_move_of_a_slab_atom_Å": 0.15, "wavenumbers_cm-1": "136 180 228 302 345 426 541 599 674 801 907 955 990 1170 1272 1405 1412 2923 2928 2999 3002", "poses_and_their_eV_above_it_on_the_structures_mesh": [["C to 1 Al (×3)", 0.0], ["C to 1 Al (×2); C to 2 Al", 0.44]], "structure_Å": "C1 0.00 0.00 2.07; H2 0.80 0.19 2.81; H3 -0.87 0.66 2.21; C4 -0.33 -1.34 1.73; C5 0.48 -2.47 2.07; H6 1.30 -2.34 2.80; H7 -0.08 -3.40 2.23; Al(s) 0.29 0.73 0.09; Al(s) -1.45 -1.57 0.05; Al(s) 1.03 -3.05 0.09"}, "run_times": ["a search for a fragment's poses with the learned potential PET-MAD (91 atoms): 452 s on 16 vCPUs (AMD EPYC).", "relaxations with a learned potential, and not DFT (91 atoms): 26 s on one shared H100.", "rev-vdW-DF2 relaxation of a slab, 3 runs (84 to 91 atoms): 53 to 296 s each on 16 vCPUs (AMD EPYC, Intel Xeon).", "rev-vdW-DF2 single point on a slab, with a search for lower electronic states, 3 runs (84 to 91 atoms): 25 to 516 s each on 16 vCPUs (AMD EPYC, Intel Xeon).", "r²SCAN+rVV10 single point on a slab, with a search for lower electronic states, 2 runs (84 to 91 atoms): 124 to 214 s each on 16 vCPUs (Intel Xeon).", "optB88-vdW single point on a slab, with a search for lower electronic states, 2 runs (84 to 91 atoms): 37 to 89 s each on 16 vCPUs (AMD EPYC, Intel Xeon).", "RPBE single point on a slab, with a search for lower electronic states, 2 runs (84 to 91 atoms): 42 to 58 s each on 16 vCPUs (AMD EPYC, Intel Xeon).", "rev-vdW-DF2 force constants of an adsorbate by finite differences in the DFT code, 2 runs (91 atoms): 292 to 633 s each on 16 vCPUs (AMD EPYC, Intel Xeon)."]}